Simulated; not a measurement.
{"material": "amorphous SiO₂/largely crystalline HfO₂ with an oxide layer of 75% W and 25% Sr", "family": "dipole layers between amorphous silica and largely crystalline hafnia", "design": {"dopant": "W", "codopant": "Sr", "share": 25}, "added_cations_1e14_per_cm2": {"Sr": 1.81, "W": 5.44}, "method": "Learned potentials made this structure. NEP89 quenched the two films, and PET-MAD relaxed them, and then, with every mass set to 25 u, melted the middle of the stack at 5000 K, held it at 3200 K for 4.5 ps, cooled it to 1400 K in 9 ps and then to 100 K, and relaxed it. r²SCAN at 500 eV (PAW, Γ point, dipole correction) then relaxed it for up to 12 steps, towards 0.12 eV/Å. Atoms tagged 0 stayed where the potentials put them, and those tagged 2 moved as one body. The undoped stacks' and crystalline oxides' values were calculated beforehand in the DFT code, with the same PAW files. A threshold shift is the vacuum step of a blank, which is the same stack with a layer of HfO₂, less this stack's.", "check_against_measurements": "This method missed its check: for six elements, differences between mean shifts were 0.32 V off, where 0.25 was allowed and predicting no change gives 0.44. That supports a large change's direction, and not its size. The other quantities are unchecked. Measured with Sr alone, in other stacks: the most negative of five caps of unknown dose (Kirsch et al., Applied Physics Letters, 2008), whose shifts were 0.25 to 0.6 V in size (Sivasubramani et al., VLSI Symposium 2007). No measured shift was compared for W.", "limits": "There is no silicon channel, gate metal or fixed charge, and the layer was put at the interface by hand. The potentials have no explicit long-range electrostatics. PET-MAD's energies favour large dipoles more than r²SCAN's do, so it probably exaggerates differences between layers. The slab's free faces can set its gap. The melt's height is fixed by an assumed volume for each oxide, which the added thickness mostly repeats.", "note": "This is one small glass. Its step scatters from glass to glass by 0.6 to 1.2 V, depending on the layer, so only the mean of many is a prediction. A state's shares are as the DFT code divides it among the atoms, and another division would give other shares.", "zero_of_the_shifts": "The blank only adds HfO₂ to HfO₂, which should shift nothing, yet its vacuum step lies 0.26 ± 0.05 V from that of the stack with no layer, for an unknown cause. So the zero of these shifts is unsure by about that much, and those from the blank were mostly more negative than the measured ones.", "threshold_shift_of_all_cells_V": {"mean": -0.501, "standard_error": 0.077, "cells": 128, "mean_from_the_stack_with_no_layer": -0.236}, "r2SCAN": {"vacuum_step_hafnia_less_silica_eV": -0.689, "slab_gap_eV": 2.913, "highest_filled_state_shares": {"O": 0.96, "Si": 0.0, "Hf": 0.04, "W": 0.0, "Sr": 0.0}, "lowest_empty_state_shares": {"O": 0.4, "Si": 0.0, "Hf": 0.03, "W": 0.56, "Sr": 0.0}, "threshold_shift_V": -1.006, "largest_force_left_eV_per_angstrom": 0.09, "dopants": {"Sr": {"effective_coordination_number": 5.58, "oxygen_bond_angstrom": 2.584, "share_of_its_oxygens_on_Si": 0.27, "share_of_its_oxygens_on_Hf": 0.45}, "W": {"effective_coordination_number": 4.38, "oxygen_bond_angstrom": 1.825, "share_of_its_oxygens_on_Si": 0.23, "share_of_its_oxygens_on_Hf": 0.42}}, "Si_O_Si_bridges": 44, "oxygens_on_one_Si": 8, "O_O_bonds": 0}, "structure_from_the_learned_potentials": {"cell_angstrom": [10.5, 10.5, 30.0], "elements": "O O O O O Si Si O O O O O O O Si O O Si O O O Si Si Si Si O O Si O O O Si O Si O O O O O O O Si O O O Si O Si O O Si Si O O Si O Si O O Si Si O O O Si O Si O O Si O Si O O O O Hf Hf O Hf Hf O O O O O O O O Hf O O Hf Hf O Hf O Hf Hf O O O Hf O Hf Hf O Hf O Hf O O O O Hf O Hf Hf O Hf O Hf O Hf O O O O O O O O O O O O O O O Hf Hf Hf O O O O O W O O O O Sr O W O W O O O O W Sr W O O O O O O O W", "tags": "0001000011000001111000010111010011111001001001101011111011010011100111102112122122111112222121222111112112221121221212221112111222121122212121121111111111111111111111111111", "positions_angstrom": [[8.595, 2.858, 5.046], [7.49, 2.323, 7.356], [4.572, 2.184, 7.64], [0.545, 8.393, 15.013], [8.938, 7.068, 8.297], [7.246, 3.088, 5.947], [4.482, 1.883, 6.051], [7.182, 4.684, 6.23], [8.116, 3.43, 11.75], [4.383, 8.121, 9.801], [0.291, 10.341, 7.71], [3.583, 8.041, 5.594], [9.866, 8.601, 6.004], [5.073, 6.066, 6.158], [10.054, 2.414, 5.648], [10.346, 4.832, 11.476], [2.279, 6.114, 11.81], [4.31, 1.734, 9.176], [5.208, 2.762, 10.115], [5.875, 2.416, 5.367], [7.478, 7.368, 6.196], [3.532, 6.531, 6.198], [8.811, 2.454, 8.278], [1.559, 9.29, 14.1], [6.568, 6.095, 6.733], [8.981, 3.706, 9.28], [2.895, 2.305, 9.852], [3.793, 3.508, 10.53], [2.935, 6.519, 7.719], [3.482, 4.824, 9.635], [10.207, 0.818, 5.31], [3.209, 9.513, 6.182], [4.05, 6.303, 13.667], [0.716, 8.979, 11.044], [0.696, 2.126, 12.687], [2.436, 1.53, 19.042], [8.927, 1.125, 9.166], [2.65, 5.409, 5.384], [6.499, 6.269, 8.354], [4.37, 0.175, 9.537], [4.184, 0.282, 5.806], [2.167, 3.931, 5.925], [1.053, 5.811, 9.428], [8.343, 9.506, 7.823], [10.048, 2.59, 7.258], [7.676, 6.76, 9.363], [3.638, 3.98, 12.058], [9.527, 10.202, 8.72], [8.212, 5.778, 10.527], [0.786, 3.398, 5.222], [3.774, 5.591, 12.247], [7.966, 0.098, 13.901], [10.009, 9.552, 10.124], [2.087, 9.213, 10.215], [0.887, 5.994, 11.02], [2.064, 4.099, 7.56], [3.454, 9.342, 9.351], [0.951, 9.441, 12.567], [1.741, 9.798, 5.586], [8.945, 4.338, 10.753], [8.673, 8.107, 7.028], [3.147, 9.31, 7.784], [0.169, 7.428, 11.271], [3.096, 8.725, 14.047], [5.388, 7.65, 10.961], [3.262, 2.797, 5.521], [2.335, 5.307, 8.63], [6.91, 7.829, 10.363], [5.116, 8.411, 12.372], [4.452, 7.888, 13.79], [5.026, 6.098, 11.31], [0.245, 10.005, 6.12], [3.912, 2.81, 24.887], [5.029, 2.892, 21.284], [5.77, 3.788, 13.454], [1.47, 2.809, 24.948], [9.201, 0.98, 20.834], [2.619, 4.559, 24.522], [9.119, 8.058, 22.933], [9.981, 7.943, 16.755], [0.031, 6.308, 23.423], [9.16, 9.814, 24.884], [4.965, 6.335, 21.297], [7.158, 10.473, 15.334], [8.16, 9.216, 13.202], [5.052, 9.776, 21.239], [2.528, 9.91, 20.733], [9.159, 2.813, 24.886], [6.718, 2.811, 24.941], [2.618, 1.058, 24.521], [6.399, 1.061, 23.123], [7.464, 4.689, 19.27], [7.865, 4.56, 24.515], [3.57, 4.684, 20.831], [1.47, 9.807, 24.946], [0.033, 2.81, 23.418], [9.122, 1.067, 22.93], [1.107, 3.007, 19.762], [3.65, 1.086, 20.826], [7.733, 6.278, 21.154], [7.562, 2.584, 15.325], [6.422, 6.566, 17.406], [2.618, 8.057, 24.524], [5.09, 1.13, 19.409], [0.823, 6.263, 19.337], [5.281, 6.311, 23.413], [6.395, 4.561, 23.124], [7.866, 8.06, 24.516], [2.799, 10.028, 17.318], [6.161, 2.978, 19.491], [3.871, 1.061, 22.936], [2.379, 6.43, 20.93], [6.719, 6.311, 24.939], [3.912, 9.813, 24.893], [8.88, 8.089, 20.753], [3.87, 8.065, 22.937], [3.399, 8.167, 20.921], [7.868, 1.061, 24.513], [1.147, 1.06, 23.132], [0.034, 9.808, 23.417], [10.242, 6.276, 21.173], [8.828, 4.553, 20.798], [0.222, 9.719, 17.434], [5.281, 2.81, 23.414], [4.928, 4.636, 19.35], [10.435, 1.294, 19.124], [10.288, 2.838, 21.317], [1.145, 4.561, 23.136], [1.472, 6.308, 24.954], [3.914, 6.311, 24.89], [10.172, 9.748, 21.322], [6.72, 9.811, 24.941], [5.685, 7.976, 14.865], [8.271, 4.745, 14.052], [9.116, 4.566, 22.931], [3.868, 4.564, 22.934], [9.16, 6.31, 24.895], [7.845, 2.585, 20.587], [1.147, 8.055, 23.135], [6.17, 9.809, 19.416], [5.28, 9.811, 23.418], [6.273, 6.269, 19.702], [7.78, 10.15, 20.566], [6.397, 8.062, 23.125], [7.194, 8.047, 19.555], [10.15, 4.45, 19.255], [8.104, 8.836, 17.253], [1.266, 0.59, 17.871], [1.699, 0.328, 14.631], [6.476, 3.028, 17.49], [0.029, 3.321, 15.032], [9.909, 7.781, 19.076], [8.752, 7.033, 13.069], [3.486, 7.292, 16.411], [3.603, 8.42, 17.669], [0.222, 6.232, 17.264], [6.524, 1.428, 16.512], [9.457, 0.722, 14.419], [8.361, 7.089, 15.573], [2.179, 4.605, 19.242], [5.445, 9.062, 17.318], [0.443, 1.749, 14.328], [8.867, 4.486, 16.53], [6.841, 7.927, 16.371], [7.347, 1.358, 13.084], [4.667, 8.033, 19.299], [2.499, 2.87, 21.18], [4.861, 1.231, 16.217], [1.074, 1.751, 16.627], [2.255, 7.809, 18.778], [7.114, 0.576, 18.017], [7.38, 3.26, 13.518]]}, "structure_after_r2SCAN": {"cell_angstrom": [10.5, 10.5, 30.0], "elements": "O O O O O Si Si O O O O O O O Si O O Si O O O Si Si Si Si O O Si O O O Si O Si O O O O O O O Si O O O Si O Si O O Si Si O O Si O Si O O Si Si O O O Si O Si O O Si O Si O O O O Hf Hf O Hf Hf O O O O O O O O Hf O O Hf Hf O Hf O Hf Hf O O O Hf O Hf Hf O Hf O Hf O O O O Hf O Hf Hf O Hf O Hf O Hf O O O O O O O O O O O O O O O Hf Hf Hf O O O O O W O O O O Sr O W O W O O O O W Sr W O O O O O O O W", "tags": "0001000011000001111000010111010011111001001001101011111011010011100111102112122122111112222121222111112112221121221212221112111222121122212121121111111111111111111111111111", "positions_angstrom": [[8.595, 2.858, 5.046], [7.49, 2.323, 7.356], [4.572, 2.184, 7.64], [0.658, 8.59, 15.005], [8.938, 7.068, 8.297], [7.246, 3.088, 5.947], [4.482, 1.883, 6.051], [7.182, 4.684, 6.23], [8.164, 3.459, 11.711], [4.425, 8.137, 9.753], [0.291, 10.341, 7.71], [3.583, 8.041, 5.594], [9.866, 8.601, 6.004], [5.073, 6.066, 6.158], [10.054, 2.414, 5.648], [10.396, 4.844, 11.441], [2.308, 6.172, 11.797], [4.301, 1.757, 9.185], [5.202, 2.786, 10.119], [5.875, 2.416, 5.367], [7.478, 7.368, 6.196], [3.532, 6.531, 6.198], [8.811, 2.454, 8.278], [1.635, 9.456, 14.043], [6.568, 6.095, 6.733], [8.992, 3.728, 9.249], [2.89, 2.329, 9.865], [3.79, 3.53, 10.548], [2.935, 6.519, 7.719], [3.48, 4.835, 9.637], [10.207, 0.818, 5.31], [3.209, 9.513, 6.182], [4.079, 6.409, 13.647], [0.734, 9.011, 11.04], [0.745, 2.252, 12.636], [2.518, 1.88, 18.968], [8.934, 1.128, 9.166], [2.65, 5.409, 5.384], [6.499, 6.269, 8.354], [4.362, 0.197, 9.541], [4.184, 0.282, 5.806], [2.167, 3.931, 5.925], [1.069, 5.859, 9.423], [8.343, 9.506, 7.823], [10.048, 2.59, 7.258], [7.684, 6.76, 9.353], [3.628, 4.033, 12.066], [9.527, 10.202, 8.72], [8.241, 5.797, 10.514], [0.786, 3.398, 5.222], [3.798, 5.648, 12.252], [7.98, 0.27, 13.875], [10.02, 9.551, 10.112], [2.107, 9.194, 10.202], [0.911, 6.035, 11.022], [2.064, 4.099, 7.56], [3.47, 9.352, 9.344], [0.972, 9.546, 12.53], [1.741, 9.798, 5.586], [8.995, 4.366, 10.723], [8.673, 8.107, 7.028], [3.147, 9.31, 7.784], [0.19, 7.463, 11.295], [3.166, 8.885, 13.937], [5.412, 7.671, 10.924], [3.262, 2.797, 5.521], [2.335, 5.307, 8.63], [6.944, 7.843, 10.35], [5.168, 8.461, 12.312], [4.5, 7.996, 13.751], [5.046, 6.125, 11.289], [0.245, 10.005, 6.12], [3.962, 3.188, 24.844], [5.092, 3.279, 21.235], [5.782, 3.928, 13.356], [1.52, 3.187, 24.904], [9.255, 1.344, 20.793], [2.669, 4.937, 24.479], [9.169, 8.436, 22.89], [10.071, 8.215, 16.718], [0.081, 6.686, 23.38], [9.21, 10.192, 24.84], [5.022, 6.715, 21.252], [7.175, 10.666, 15.315], [8.162, 9.387, 13.182], [5.1, 10.145, 21.201], [2.604, 10.266, 20.636], [9.209, 3.191, 24.843], [6.768, 3.189, 24.897], [2.668, 1.436, 24.478], [6.449, 1.439, 23.079], [7.535, 5.066, 19.238], [7.915, 4.938, 24.471], [3.645, 5.041, 20.784], [1.52, 10.185, 24.903], [0.083, 3.188, 23.374], [9.172, 1.445, 22.886], [1.184, 3.35, 19.719], [3.731, 1.442, 20.766], [7.8, 6.657, 21.116], [7.624, 2.781, 15.262], [6.497, 6.891, 17.379], [2.668, 8.435, 24.48], [5.205, 1.503, 19.374], [0.896, 6.595, 19.312], [5.331, 6.689, 23.37], [6.445, 4.939, 23.08], [7.916, 8.438, 24.472], [2.904, 10.37, 17.304], [6.243, 3.369, 19.456], [3.921, 1.439, 22.892], [2.44, 6.788, 20.89], [6.769, 6.689, 24.896], [3.962, 10.191, 24.85], [8.964, 8.459, 20.707], [3.92, 8.443, 22.893], [3.469, 8.519, 20.88], [7.918, 1.439, 24.47], [1.197, 1.438, 23.088], [0.084, 10.186, 23.373], [10.308, 6.637, 21.14], [8.898, 4.922, 20.763], [0.346, 10.014, 17.376], [5.331, 3.188, 23.371], [5.004, 5.011, 19.296], [10.499, 1.642, 19.046], [10.356, 3.186, 21.271], [1.195, 4.939, 23.093], [1.522, 6.686, 24.911], [3.964, 6.689, 24.847], [10.239, 10.128, 21.27], [6.77, 10.189, 24.898], [5.745, 8.125, 14.801], [8.252, 4.931, 13.949], [9.166, 4.944, 22.888], [3.918, 4.942, 22.89], [9.21, 6.688, 24.852], [7.908, 2.957, 20.556], [1.197, 8.433, 23.091], [6.242, 10.147, 19.404], [5.33, 10.189, 23.374], [6.35, 6.655, 19.669], [7.826, 10.51, 20.574], [6.447, 8.44, 23.081], [7.298, 8.419, 19.49], [10.227, 4.791, 19.236], [8.216, 9.111, 17.172], [1.341, 0.916, 17.819], [1.758, 0.497, 14.553], [6.742, 3.274, 17.486], [-0.022, 3.485, 14.926], [10.014, 8.127, 19.043], [8.634, 7.187, 12.994], [3.55, 7.634, 16.326], [3.691, 8.742, 17.604], [0.273, 6.504, 17.244], [6.637, 1.664, 16.504], [9.485, 0.88, 14.35], [8.437, 7.319, 15.527], [2.26, 4.945, 19.211], [5.534, 9.352, 17.233], [0.472, 1.913, 14.282], [8.876, 4.756, 16.474], [6.934, 8.219, 16.306], [7.316, 1.504, 13.07], [4.747, 8.386, 19.252], [2.569, 3.212, 21.132], [4.958, 1.569, 16.271], [1.186, 2.017, 16.502], [2.348, 8.105, 18.695], [7.244, 0.79, 17.982], [7.394, 3.41, 13.461]]}, "run_times": ["melt and quench of 2 cells with the learned potential PET-MAD, 64 runs (172 atoms): 2,326 to 5,954 s each on 4 vCPUs (AMD EPYC, Intel Xeon).", "r²SCAN relaxation, 128 runs (172 atoms): 147 to 1,812 s each on 16 vCPUs (AMD EPYC, Intel Xeon).", "HSE06 single point, 4 runs (172 atoms): 486 to 867 s each on 16 vCPUs (AMD EPYC, Intel Xeon)."]}